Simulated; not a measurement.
{"formula": "Ba3Te2O9", "space_group": "R-3c", "property": "refractive index and optical absorption", "method": {"name": "r²SCAN by independent particles, moved to HSE06's gap, without excitons, local fields, phonons or spin–orbit coupling", "program": "dft", "known_error": "In our tests on 54 crystals with direct gaps over 1.2 eV, it missed the refractive index measured below the gap by 3% on average, while Abbe numbers were about a quarter too high, and absorption near the edge was often only half the measured."}, "notes": ["If p, d or f levels of Te form a band edge, spin–orbit coupling mixes them, which can brighten a weak or forbidden transition, though not one that parity forbids, and can shrink the spread between polarisations.", "The remaining notes are on the crystal's structure and ground state.", "The gap in r²SCAN is typically 20 to 30% too narrow, by our tests."], "structure": {"cell": {"a": 10.184, "c": 14.294}, "sites": [["Ba", "18e", 0.3389, 0, 0.25], ["Te", "12c", 0, 0, 0.1489], ["O", "18e", 0.8571, 0, 0.25], ["O", "36f", 0.0024, 0.1664, 0.4072]], "relaxed_in": "r²SCAN", "starting_structure": "a calculated one from the Alexandria database"}, "values": {"refractive_index_at_long_wavelengths": 1.89, "electronic_permittivity": 3.56, "refractive_index_at_589_nm": 1.92, "refractive_index_at_589_nm_by_polarisation": {"across c": 1.92, "along c": 1.9}, "birefringence_at_long_wavelengths": 0.026, "birefringence_at_589_nm": 0.026, "abbe_number": 43, "onset_of_direct_absorption_at_1_per_μm_eV": 4.86, "onset_above_band_gap_eV": 0.35, "onset_of_direct_absorption_at_10_per_μm_eV": 5.55, "direct_absorption_at_589_nm_per_μm": 0, "efficiency_of_an_ideal_solar_cell_0.5_μm_thick_by_direct_absorption_percent": 0.0}, "ground_state": {"method": "r²SCAN", "program": "dft", "energy_above_hull_meV_per_atom": 7, "magnetic_order": "none"}, "notes_on_the_results": {"notes": ["Every transition is moved up by 1.11 eV, which makes the least direct gap 4.51 eV, as in HSE06. That is also its band gap.", "The transition across r²SCAN's least direct gap, at Γ, is forbidden or nearly so: its Kane energy 2|p|²/m is under 0.01 eV. The first transition at that point whose mean Kane energy is 1 eV or more lies 0.30 eV higher.", "Direct absorption that is under 1 per μm, but can still matter in a thick piece, begins at the least direct gap of 4.51 eV.", "Some polarisation reaches 1 per μm at 4.82 eV, and at 5.14 eV all of them do, a spread of 0.32 eV. By axis, it is first reached at 5.14 eV across c and 4.82 eV along c.", "Up to 12 eV, the mean ε₂, smoothed by 0.1 eV, has peaks of 2.3 at 6.1 eV, 6.1 at 9.7 eV and 6.4 at 10.8 eV.", "The onsets share the error of HSE06's gap. In our tests on crystals other than halides to which it gave 4 to 6 eV, HSE06 missed 14 measured band gaps by 0.4 eV on average, nearly always too narrow, and 28 edges of absorption by as much, either way.", "The remaining notes are on the crystal's structure and ground state.", "The crystal lies 7 meV per atom above another structure of this formula, a measured one (COD 1524605) in space group P6_3/mmc."]}, "run_times": {"this_property": ["HSE06 single point with band energies (28 atoms, 3×3×3 k-mesh, bands at 3 k-points): 39 s on 16 vCPUs (AMD EPYC).", "r²SCAN single point with independent-particle optics (28 atoms, 50 k-points, 235 bands, k·p interpolation between the k-points): 93 s on 4 vCPUs (AMD EPYC).", "r²SCAN single point with independent-particle optics (28 atoms, 50 k-points, 1 k-point for the optics, 76 empty bands): 28 s on 4 vCPUs (AMD EPYC).", "Together these used 18 vCPU-minutes."]}}